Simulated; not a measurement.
{"material": "amorphous Zn₄₂Ge₂₅In₁₇Al₁₆ oxide", "nominal_atomic_percent": {"Al": 6.63, "Ge": 10.35, "In": 7.04, "O": 58.59, "Zn": 17.39}, "how_its_cells_were_made": "The learned potential PET-MAD-S 1.6 cooled 6 melts of about 102 atoms (starting temperature 3200 to 3500 K) at 71 to 220 K/ps, with its pressure corrected to DFT's, to 45% of their starting temperature, and then to 300 K in a few ps. VASP, in r²SCAN+rVV10 without spin, then relaxed each glass's atoms and volume at 0 K. Springs kept the hot anions from pairing. So fast a quench leaves more disorder than a real glass has, and the composition may really crystallise or unmix.", "cell": "Number 1 of 6. One cell's values scatter about the glass's.", "atoms_in_the_cell": {"Al": 7, "Ge": 10, "In": 7, "O": 58, "Zn": 17}, "structure": {"method": "A learned potential's quench, last relaxed in r²SCAN+rVV10 by our DFT code.", "cubic_cell_side_angstrom": 10.629, "positions_angstrom": {"Al": [[5.27, 1.08, 4.97], [8.75, 6.97, 0.17], [2.83, 6.71, 3.22], [8.41, 9.91, 1.59], [8.56, 7.31, 8.15], [3.04, 2.22, 8.83], [2.32, 1.96, 4.57]], "Ge": [[6.36, 9.31, 7.22], [0.26, 5.41, 1.94], [5.44, 3.38, 0.09], [5.8, 0.18, 2.38], [8.27, 4.36, 7.09], [8.23, 1.56, 10.54], [1.43, 7.17, 6.06], [5.01, 3.81, 6.89], [1.45, 10.35, 9.77], [10.22, 9.48, 4.45]], "In": [[8.17, 4.2, 1.8], [5.57, 6.53, 9.1], [1.08, 3.97, 6.95], [3.08, 1.53, 1.19], [0.06, 1.75, 2.03], [0.7, 0.7, 6.74], [5.55, 6.4, 2.13]], "O": [[3.34, 3.19, 7.32], [1.03, 9.31, 3.36], [9.64, 2.61, 0.34], [9.79, 7.62, 9.37], [3.9, 7.8, 2.34], [9.28, 8.28, 1.38], [9.77, 0.33, 5.38], [9.63, 3.49, 7.7], [9.59, 5.41, 3.17], [1.19, 0.69, 0.57], [4.01, 2.33, 4.48], [3.63, 5.22, 2.72], [1.23, 6.8, 2.4], [9.84, 5.54, 0.53], [9.47, 0.02, 2.84], [9.16, 10.54, 0.07], [4.92, 8.11, 10.22], [0.35, 10.15, 8.43], [2.9, 7.22, 4.94], [5.79, 10.41, 8.4], [0.91, 2.83, 5.21], [0.46, 8.63, 5.85], [2.05, 7.19, 7.69], [7.54, 6.77, 9.49], [8.12, 1.31, 8.81], [2.44, 6.2, 10.49], [3.04, 0.38, 9.26], [8.51, 6.09, 6.95], [5.65, 2.1, 6.42], [6.53, 1.3, 3.68], [4.73, 2.76, 1.58], [0.76, 5.6, 5.63], [6.27, 10.13, 5.68], [1.93, 1.45, 2.94], [1.26, 2.11, 8.22], [7.56, 6.4, 1.49], [6.43, 4.52, 2.9], [2.33, 0.45, 5.51], [1.0, 4.88, 8.8], [1.12, 3.92, 1.93], [8.8, 8.42, 4.35], [2.66, 3.04, 10.38], [1.61, 8.78, 10.57], [4.94, 2.41, 9.33], [7.22, 0.76, 1.19], [8.07, 8.94, 7.62], [5.13, 5.12, 0.13], [6.86, 9.34, 2.43], [8.23, 3.97, 5.36], [4.56, 10.45, 3.75], [5.61, 7.74, 7.18], [5.11, 4.76, 5.4], [6.17, 6.98, 4.22], [6.67, 4.03, 7.8], [9.21, 2.79, 3.09], [7.21, 3.2, 0.15], [4.56, 0.05, 1.09], [4.46, 5.4, 7.8]], "Zn": [[4.74, 3.72, 3.43], [9.05, 10.1, 8.83], [0.04, 3.33, 9.5], [8.61, 7.13, 3.0], [3.28, 7.81, 0.49], [6.94, 5.2, 4.66], [4.74, 9.98, 9.91], [2.83, 4.61, 0.93], [4.73, 6.7, 5.77], [6.4, 1.67, 8.12], [0.58, 8.66, 1.6], [6.81, 8.8, 4.35], [10.04, 3.99, 4.52], [2.84, 5.46, 8.71], [2.75, 9.91, 3.93], [0.92, 6.94, 9.35], [8.43, 1.29, 4.08]]}}, "density": {"method": "The volume that VASP's r²SCAN+rVV10 gave after the learned potential's quench.", "known_error": "It was 4% from the measured density (root mean square) in 45 oxide glasses and dense films.", "g_per_cm3": 5.2}, "thermal_conductivity": {"method": "Calculated by the harmonic theory of Allen and Feldman, in r²SCAN+rVV10 without spin, by our plane-wave PAW DFT code. That relaxed the cell's atoms again at its volume, to 0.003 eV/Å, and found its force constants by perturbation theory, at 500 eV and Γ. They were interpolated to 4×4×4 wavevectors, with the long-ranged forces of the Born charges. A mode's diffusivity sums its couplings to the others by the heat flux, and we gave that sum's delta function a Gaussian's standard deviation of 1.1 meV, which is four spacings of the lower half of the modes. The modes have Bose–Einstein statistics, and the structure is frozen at every temperature. Anharmonicity, the long free paths of sound waves, any electrons' heat and a film's interfaces are left out.", "known_error": "It usually reads low, and it failed its check on films. For about 55 bulk oxide glasses at room temperature, it gave a median 0.8 of the measured value, and 0.65 to 1.1 for eight in ten. About a quarter of those were measured as diffusivities, which we multiplied by our own heat capacities. For 19 oxide and nitride films the median was 0.8 too, but that range was 0.5 to 1.6, and it predicted the changes between one laboratory's films no better than assuming none. In–Zn and In–Ga–Zn oxides read 0.45 to 0.75, and no oxide of Hf or Zr could be checked. Other temperatures are nearly unchecked, and the cold values can be much lower still, as Si₃N₄'s was at 100 K.", "at_300_k_w_per_m_k": 0.731, "along_x_y_and_z_at_300_k_w_per_m_k": [0.767, 0.703, 0.723], "by_temperature_w_per_m_k": {"100 K": 0.407, "150 K": 0.536, "200 K": 0.625, "250 K": 0.687, "300 K": 0.731, "400 K": 0.787, "500 K": 0.817, "600 K": 0.836}}, "dielectric_response": {"method": "Perturbation theory in r²SCAN+rVV10 by our DFT code, on a shifted 2×2×2 mesh, with the ions' part from the harmonic modes at Γ. One soft mode can dominate that part in a cell.", "known_error": "These weren't themselves checked against measurements. In 356 oxide cells both constants were a median 2% above those of a method in VASP, whose static constant erred by about 25% against measured oxides. That one was 1.6 to 1.8 times too high for five of nine films with much La or Zr, and only 0.4 to 0.6 of the four highest measured constants, those of Nb₂O₅, SrTa₂O₆, LaLuO₃ and a bismuth borate.", "electronic_dielectric_constant": 3.64, "static_dielectric_constant": 12.3, "mean_born_charges_e": {"Al": 2.77, "Ge": 3.43, "In": 3.21, "O": -1.94, "Zn": 2.15}}, "notes_on_the_results": {"remarks": ["1 of the 6 melts showed Bragg peaks at first, and ended amorphous only when cooled again, faster."]}, "run_times": ["r²SCAN+rVV10 relaxation, perturbation theory with a field and Allen–Feldman sums in our DFT code (99 atoms): 545 s on 16 vCPUs (AMD EPYC)."]}